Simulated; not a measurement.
{"formula": "In4Sn3O12", "space_group": "P1", "property": "point defect", "of": {"defect": "Cr on Sn's site", "site": ["Sn", "1a", 0.3968, 0.6902, 0.8627]}, "method": {"name": "r²SCAN supercell at one k-point, searched from several starting structures in PBEsol, relaxed in VASP, given its energies by single points in our DFT code, corrected for its size, and set against HSE06's band edges", "program": "VASP 6.6.1 for the supercells' structures, with our DFT code for their energies, our DFT code for the band edges and the permittivity, and pydefect 0.10.1 for the correction", "known_error": "Twenty-nine levels of Ti to Cu, nearly all in tetrahedral semiconductors, were 0.2 eV from measured ones on average, but both in gaps of over 3.5 eV were 0.8 too high; formation energies were 0.5 eV off for Schottky and Frenkel pairs, nearly all in halides, and a like calculation of neutral oxygen vacancies was 0.8 eV off. All those tests but the oxygen vacancies' had VASP's energies for the supercells, and not our DFT code's. The cells weren't relaxed again in our DFT code, which would usually change the energies only slightly. A capture's relaxation and emission peak are more sensitive to that."}, "notes": ["The remaining notes are on the crystal's structure and ground state.", "The gap of an oxide of Zn, Cd, In or tetravalent Sn in r²SCAN is often half the real one."], "caution": "Some of these results are doubtful; see the notes after them.", "structure": {"cell": {"a": 6.184, "b": 6.242, "c": 6.273, "alpha": 99.47, "beta": 99.46, "gamma": 99.46}, "sites": [["In", "1a", 0, 0, 0], ["In", "1a", 0.0924, 0.5525, 0.2547], ["In", "1a", 0.5343, 0.2897, 0.18], ["In", "1a", 0.7058, 0.8153, 0.4666], ["Sn", "1a", 0.2558, 0.0831, 0.5444], ["Sn", "1a", 0.3968, 0.6902, 0.8627], ["Sn", "1a", 0.7922, 0.3746, 0.7243], ["O", "1a", 0.0781, 0.5859, 0.9063], ["O", "1a", 0.2159, 0.2647, 0.294], ["O", "1a", 0.3022, 0.7595, 0.5544], ["O", "1a", 0.3403, 0.0032, 0.9568], ["O", "1a", 0.4521, 0.373, 0.7511], ["O", "1a", 0.478, 0.6252, 0.1739], ["O", "1a", 0.574, 0.105, 0.4609], ["O", "1a", 0.7147, 0.7684, 0.8058], ["O", "1a", 0.8106, 0.2736, 0.0248], ["O", "1a", 0.8144, 0.4975, 0.4479], ["O", "1a", 0.9856, 0.1179, 0.6822], ["O", "1a", 0.9841, 0.8667, 0.2874]], "relaxed_in": "r²SCAN", "starting_structure": "a calculated one from the Materials Project"}, "values": {"host_band_gap_eV": 2.75, "stable_charges": [2, 1, 0, -1], "transition_levels": [{"charges": "+2/+1", "above_valence_band_eV": 1.43, "below_conduction_band_eV": 1.32}, {"charges": "+1/0", "above_valence_band_eV": 1.82, "below_conduction_band_eV": 0.92}, {"charges": "0/-1", "above_valence_band_eV": 2.41, "below_conduction_band_eV": 0.33}], "formation_energy_with_fermi_level_at_valence_band_top_eV": {"+2": -2.5, "+1": -1.07, "0": 0.75, "-1": 3.16}, "formation_energy_with_fermi_level_in_mid_gap_eV": 0.24, "growth_for_these_energies": {"favours_the_defect": "most", "chemical_potentials_from_elements_at_0_K_eV": {"Cr": -4.44, "Sn": -3.41}, "in_equilibrium_with": ["the phases into which the crystal would decompose, in its place", "O₂ gas at 1000 K and 1 bar", "solid In₂O₃ from the Materials Project", "solid Cr₂O₃ from the Materials Project"]}, "unpaired_electrons": {"+2": 0, "+1": 1, "0": 2, "-1": 3}, "capture_of_a_carrier": {"charge_before": 1, "captures": "hole", "zero_phonon_line_eV": 1.43, "relaxation_energy_eV": 0.73, "mean_phonon_energy_meV": 57, "huang_rhys_factor": 12.7, "classical_barrier_to_nonradiative_capture_eV": 0.17, "emission_peak_if_radiative_eV": 0.7, "emission_width_at_300_K_eV": 0.54}}, "ground_state": {"method": "r²SCAN", "program": "our DFT code", "energy_above_hull_meV_per_atom": 40, "magnetic_order": "none"}, "notes_on_the_results": {"notes": ["Charges from +2 to −2 were calculated, in a supercell of 76 atoms whose images lie 9.5 Å apart. There, at one mean-value k-point, away from Γ, VASP relaxed 28 defect structures with PBEsol, and then, with r²SCAN, the best at each charge that the defect held. A relaxation stops, often at its first step in the second functional, once it is predicted to gain under 4 meV more in the first or 8 meV in the second, and that gain is counted. One that runs out of steps may have up to 50 meV left. The size correction (after Kumagai and Oba) uses a static permittivity of 15.9 to 19.7 by axis. Of three sites it is on the one that is lowest at a charge of +2, by 0.62 and 1.21 eV in PBEsol. Its other charges were started only there, and on another site its levels may differ.", "Aligned by the mean electrostatic potential, HSE06's valence-band top lies 0.78 eV below r²SCAN's, and its conduction-band bottom 0.17 eV above r²SCAN's, whose gap is 1.80 eV with the supercell's settings. These values leave out spin–orbit coupling, which hardly changes the ground state's gap. Unless it is said below, a deep level stays put while those edges move, so its depth changes by that edge's shift.", "The formation energies and levels are from single points in our DFT code with r²SCAN, at the same k-point, on the structures that VASP relaxed: the perfect cell's and the defect's at charges of +2, +1, 0 and −1. The elements' energies are our DFT code's too, as the chemical potentials are. The structures, the spins, the orbitals that decide which states count and the relaxation that follows a capture are VASP's. So are r²SCAN's own gap and band edges above, and the energy by which the perfect crystal traps a carrier, which therefore compares only roughly with the energies here.", "At a charge of +2, it has 6 O at 1.72 to 2.17 Å, where Sn had 6 O at 2.05 to 2.09 Å. At a charge of +1, with one unpaired electron and 79% of the atoms' spin on one Cr, it has 6 O at 1.77 to 2.10 Å, where Sn had 6 O at 2.05 to 2.09 Å. At a charge of 0, with two unpaired electrons and 89% of the atoms' spin on one Cr, it has 6 O at 1.85 to 2.06 Å, where Sn had 6 O at 2.05 to 2.09 Å. At a charge of −1, with three unpaired electrons and 94% of the atoms' spin on one Cr, it has 6 O at 1.99 to 2.03 Å, where Sn had 6 O at 2.05 to 2.09 Å.", "These energies put the crystal 40 meV per atom above its competing phases of other formulas, so it is taken as level with them, which narrows the chemical potentials' range or fixes them.", "At a charge of +1 the defect can capture a hole from the valence-band top, which frees 1.43 eV. The atoms then move, by 2.4 amu^½ Å in mass-weighted distance, and give 0.73 eV to phonons, so the emission peaks at 0.70 eV. Of that relaxation, 0.28 eV is the correction for the cell's size, mostly for the ions' polarisation beyond it. The motion and its forces are only those within the cell. By the forces that set off that motion, the phonons' mean energy is 57 meV, and so the Huang–Rhys factor is 13. That makes the band 0.48 eV wide at half its height in the cold, and 0.54 eV at 300 K. The two states' parabolas cross 0.17 eV up, which is the classical barrier to capture without light. Any error in HSE06's gap passes into these energies. Stiff modes rule the phonons' mean energy, so the Huang–Rhys factor is a lower bound. This isn't the light of a transition within Cr's own d or f shells, which wasn't calculated. The hole is taken from its band's edge, though by this method it first traps itself in this crystal, by 0.64 eV, which would lower the zero-phonon line by as much. In our tests in GaN, this method's emission peaks were 0.15 to 0.9 eV too low.", "At a charge of 0 and −2 at least one starting structure didn't settle, or rearranged the whole cell, and is left out. Where Cr has a partly filled d or f shell, its levels are less sure, since r²SCAN misplaces such a shell.", "O₂ is taken as no richer than at 1000 K and 1 bar, and all else is at 0 K. With the Fermi level less than 1.25 eV above the valence-band top its energy is below zero, so it would form until it had pushed the Fermi level back.", "Only the nearest neighbours are listed, so longer bonds may be left out. HSE06 often makes so wide a gap too narrow, by a few tenths of an eV or, in the widest, by over 2 eV, so levels may lie further from one edge or both than is given, and one just inside the true gap may be missed. The edges' error also passes into the formation energies of charged states, and of those with a shallow or localised carrier.", "Another form of this crystal is 1 meV per atom lower, so this one may be unstable to a distortion that this supercell can't hold."]}, "run_times": {"this_property": ["Our DFT code, r²SCAN single point, 6 runs: from 17 s (19 atoms, 48 k-points) to 1.9 min (76 atoms, 1 k-point, spin-polarised, charged cell) on 4 vCPUs, summing to 6.0 min.", "Our DFT code, HSE06 single point with band energies (19 atoms, 48 k-points, bands at 1 k-point): 2.6 min on 16 vCPUs (AMD EPYC).", "Our DFT code, r²SCAN single point with band energies (19 atoms, 100 k-points, bands at 4 k-points): 13 s on 16 vCPUs (AMD EPYC).", "Our DFT code, r²SCAN DFPT Γ-point phonons, permittivity and Born charges with their ground state (19 atoms, 75 k-points, further k-points of its own for the field's response): 5.1 min on 16 vCPUs (AMD EPYC).", "pydefect, finite-size charge corrections, 24 runs: 2 to 4 s each on 4 vCPUs, summing to 53 s.", "Its runs, timed or not, include those on the perfect crystal, and any on an element, but not those behind its hull of competing phases."]}}